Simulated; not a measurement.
{"formula": "BiInTa2O8", "space_group": "P-1", "property": "refractive index and optical absorption", "method": {"name": "r²SCAN by independent particles, moved to HSE06's gap, without excitons, local fields, phonons or spin–orbit coupling", "program": "dft", "known_error": "In our tests on 54 crystals with direct gaps over 1.2 eV, it missed the refractive index measured below the gap by 3% on average, while Abbe numbers were about a quarter too high, and absorption near the edge was often only half the measured."}, "notes": ["If p, d or f levels of Bi form a band edge, spin–orbit coupling mixes them, which can brighten a weak or forbidden transition, though not one that parity forbids.", "The onsets share the error of HSE06's gap. In our tests on 35 oxides of early transition metals to which it gave over 4 eV, HSE06's gap was always wider than the measured one, mostly an edge of absorption, by 1.0 eV on average.", "Coordinates of k are in the reciprocal axes of the conventional cell.", "The remaining notes are on the crystal's structure and ground state.", "With spin–orbit coupling a gap in r²SCAN is usually too narrow, so it needn't be nearer the real one than the gap without."], "caution": "Some of these results are doubtful; see the notes after them.", "values": {"refractive_index_at_long_wavelengths": 2.22, "electronic_permittivity": 4.93, "refractive_index_at_589_nm": 2.29, "refractive_index_at_589_nm_by_polarisation": {"at 16° from c": 2.25, "at 26° from b": 2.28, "nearly perpendicular to the bc plane": 2.33}, "birefringence_at_long_wavelengths": 0.066, "birefringence_at_589_nm": 0.072, "abbe_number": 25, "onset_of_direct_absorption_at_1_per_μm_eV": 4.5, "onset_above_band_gap_eV": 0.03, "onset_of_direct_absorption_at_10_per_μm_eV": 4.75, "direct_absorption_at_589_nm_per_μm": 0, "efficiency_of_an_ideal_solar_cell_0.5_μm_thick_by_direct_absorption_percent": 0.0}, "structure": {"cell": {"a": 5.368, "b": 7.6, "c": 7.643, "alpha": 100.68, "beta": 91.41, "gamma": 91.85}, "sites": [["Bi", "2i", 0.2477, 0.12, 0.3693], ["In", "2i", 0.2186, 0.1818, 0.8665], ["Ta", "2i", 0.2519, 0.6791, 0.8255], ["Ta", "2i", 0.2788, 0.654, 0.3196], ["O", "2i", 0.0241, 0.8347, 0.3746], ["O", "2i", 0.0694, 0.4429, 0.2918], ["O", "2i", 0.0891, 0.906, 0.8213], ["O", "2i", 0.1317, 0.6782, 0.0596], ["O", "2i", 0.3647, 0.6714, 0.5643], ["O", "2i", 0.4114, 0.4376, 0.8009], ["O", "2i", 0.4313, 0.199, 0.1037], ["O", "2i", 0.4912, 0.8877, 0.3154]], "relaxed_in": "r²SCAN", "starting_structure": "a calculated one from the Alexandria database"}, "ground_state": {"method": "r²SCAN", "program": "dft", "energy_above_hull_meV_per_atom": 29, "magnetic_order": "none"}, "notes_on_the_results": {"notes": ["Every transition is moved up by 0.84 eV, which makes the least direct gap 4.48 eV, as in HSE06. That is also its band gap, to within 0.02 eV.", "The transition across r²SCAN's least direct gap, at a point near k = (−0.25, 0.35, 0.27), is weak: its Kane energy 2|p|²/m is 0.15 eV, as a mean over polarisations. The first transition at that point whose mean Kane energy is 1 eV or more lies 1.35 eV higher.", "The polarisations' onsets lie close together: their spread, from where one reaches 1 per μm to where all do, is 0.05 eV.", "Up to 11 eV, the mean ε₂, smoothed, has a peak of 8.6 at 6.3 eV.", "Spin–orbit coupling, which is left out, narrows the least direct gap by 0.15 eV, and may move the onsets by as much.", "The remaining notes are on the crystal's structure and ground state.", "Without spin–orbit coupling, a wide gap in r²SCAN of an oxide of Bi is typically within about 10% of the measured edge of absorption."]}, "run_times": {"this_property": ["HSE06 single point with band energies (24 atoms, 18 k-points, bands at 12 k-points): 43 s on 16 vCPUs (AMD EPYC).", "r²SCAN single point with independent-particle optics, 2 runs (24 atoms, 54 k-points): 17 s (1 k-point for the optics, 61 empty bands) and 4.9 min (88 empty bands) on 16 vCPUs (AMD EPYC).", "Together these used 94 vCPU-minutes."]}}